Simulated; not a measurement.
{"formula": "NiPd2Zn9", "space_group": "P-1", "property": "Bader charges", "method": {"name": "r²SCAN, with Bader's analysis of the density", "program": "our DFT code", "known_error": "In our tests on over 100 crystals, our DFT code's and VASP's mean charges of an element differed by 0.01 e in the median, and by about 0.3 e at most, in perchlorates, where our DFT code's match a calculation with all the electrons."}, "notes": ["Sites are numbered by element in the order of the structure's list, and are given only where an element's atoms differ by 0.05 e or more.", "A Bader charge is not an oxidation state: in a salt it's usually smaller, and in an alloy it also counts how the atoms share the space.", "Our own script averages the atoms' charges, and gives any maximum of the density on a bond between two like atoms of a non-metal or metalloid to those atoms.", "Electrons between the atoms, as in an electride, count as an atom's unless the density has a maximum there."], "caution": "The crystal's structure or ground state is in some doubt; see the notes after the results.", "values": {"mean_charges_e": {"Ni": -0.24, "Pd": -0.57, "Zn": 0.15}, "charges_of_unlike_sites_e": {"Zn1": 0.13, "Zn2": 0.17, "Zn3": 0.22, "Zn4": 0.08, "Zn5": 0.16}, "mean_basin_volumes_Å3": {"Ni": 13.1, "Pd": 16.7, "Zn": 13.1}}, "structure": {"cell": {"a": 4.745, "b": 5.693, "c": 6.175, "alpha": 83.82, "beta": 83.65, "gamma": 85.89}, "sites": [["Ni", "1a", 0, 0, 0], ["Pd", "2i", 0.2525, 0.8944, 0.5896], ["Zn", "1h", 0.5, 0.5, 0.5], ["Zn", "2i", 0.0049, 0.3149, 0.6769], ["Zn", "2i", 0.2411, 0.2381, 0.2499], ["Zn", "2i", 0.2488, 0.5916, 0.9259], ["Zn", "2i", 0.4921, 0.1582, 0.8337]], "relaxed_in": "r²SCAN", "starting_structure": "a calculated one from the Alexandria database"}, "ground_state": {"method": "r²SCAN", "program": "our DFT code", "energy_above_hull_meV_per_atom": 92, "magnetic_order": "none"}, "notes_on_the_results": {"notes": ["The remaining notes are on the crystal's structure and ground state.", "Started from a learned potential's guess instead, DFT relaxes the crystal into another form, with space group P-1 and 13.56 Å³ per atom, which is 31 meV per atom lower, and which the energy above the hull doesn't count."]}, "run_times": {"this_property": ["Our DFT code, r²SCAN single point with Bader charges (12 atoms, 560 k-points): 23 s on 16 vCPUs (AMD EPYC)."]}}